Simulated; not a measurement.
{"formula": "K2NaRhF6", "space_group": "Fm-3m", "property": "spin–orbit splittings at the band edges", "method": {"name": "r²SCAN with spin–orbit coupling", "program": "dft", "known_error": "In our tests on 11 semiconductors with no atom heavier than tellurium, r²SCAN's split-off energies were typically 5% under the measured ones (in Carrier and Wei, arXiv:cond-mat/0403409), while its gaps are usually too narrow, and its spin splittings have had only one test against measurement (Sakano et al., arXiv:1205.3005)."}, "notes": ["The bands, and so the gap, were made self-consistent with spin–orbit coupling, with no atom moved.", "The crystal has an inversion, which with time reversal keeps every level twofold, so no band's spins are split.", "The remaining notes are on the crystal's structure and ground state.", "In our tests on compounds of Rh, Ir, Pd, Pt or Au with oxygen or a halogen, the gap in r²SCAN was typically 30 to 50% narrower than HSE06's, which may itself be too wide."], "values": {"r²SCAN_gap_without_the_coupling_eV": 2.65, "r²SCAN_gap_with_the_coupling_eV": 2.56, "valence_top_at": "X", "conduction_bottom_at": "X", "valence_split_off_energy_eV": 0.24, "valence_spin_splitting_meV": 0, "valence_spin_splitting_coefficient_α_eV_Å": 0, "conduction_spin_splitting_meV": 0, "conduction_spin_splitting_coefficient_α_eV_Å": 0}, "structure": {"cell": {"a": 8.329}, "sites": [["K", "8c", 0.25, 0.25, 0.25], ["Na", "4a", 0, 0, 0], ["Rh", "4b", 0.5, 0.5, 0.5], ["F", "24e", 0.2626, 0, 0]], "relaxed_in": "r²SCAN", "starting_structure": "a measured one from the Crystallography Open Database"}, "ground_state": {"method": "r²SCAN", "program": "dft", "energy_above_hull_meV_per_atom": 0, "magnetic_order": "none"}, "notes_on_the_results": {"notes": ["Without the coupling, the valence edge at X has three levels within 235 meV. With it, the second pair of levels there lies 193 meV lower than the first, and the third 383 meV lower. That fits one threefold level which the crystal field has split, with a split-off energy of 235 meV, though the levels' orbitals weren't examined. The coupling has the reverse of its sign in p orbitals, so papers often give this energy a minus sign.", "Without the coupling, the conduction edge isn't a threefold level that lies clear of the other bands, so it gets no split-off energy."]}, "run_times": {"this_property": ["r²SCAN+SOC single point with band energies (10 atoms, 4×4×4 k-mesh, with a search for the band edges over many further k-points): 6 s on 16 vCPUs (AMD EPYC)."]}}